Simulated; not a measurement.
{"formula": "Sr2Br3Cl", "space_group": "C2/m", "property": "band gap", "method": {"name": "HSE06, without phonons or spin–orbit coupling, but for the values that name the coupling", "program": "dft"}, "notes": ["Coordinates of k are in the reciprocal axes of the conventional cell."], "structure": {"cell": {"a": 17.098, "b": 4.693, "c": 10.982, "beta": 113.11}, "sites": [["Sr", "4i", 0.1133, 0, 0.4156], ["Sr", "4i", 0.3601, 0, 0.164], ["Br", "4i", 0.1643, 0, 0.0262], ["Br", "4i", 0.2887, 0, 0.3965], ["Br", "4i", 0.4461, 0, 0.7768], ["Cl", "4i", 0.0723, 0, 0.6581]], "relaxed_in": "r²SCAN+rVV10", "starting_structure": "a calculated one from the Alexandria database"}, "values": {"band_gap_eV": 5.76, "gap_type": "direct", "valence_top_at": "Γ", "conduction_bottom_at": "Γ", "least_direct_gap_eV": 5.76, "band_gap_with_spin_orbit_eV": 5.68}, "ground_state": {"method": "r²SCAN+rVV10", "program": "dft", "energy_above_hull_meV_per_atom": 46, "band_gap_eV": 5.09, "magnetic_order": "none"}, "notes_on_the_results": {"notes": ["The valence bands are as high at the zone-boundary point k = (0, 0, 0.5), to within 0.01 eV.", "The gap with spin–orbit coupling is HSE06's, less the 0.08 eV that the coupling takes from the gap in r²SCAN on this structure."], "on_the_method": {"known_error": "In our tests on ten ionic halides to which it gave 4 to 6 eV, HSE06 was 1.1 to 2.6 eV narrower than the measured band gap."}}, "run_times": {"this_property": ["HSE06 single point with band energies (12 atoms, 16 k-points, bands at 4 k-points): 20 s on 16 vCPUs (Intel Xeon).", "r²SCAN single point, 2 runs (12 atoms): 10 s (30 k-points) and 27 s (108 k-points) on 4 vCPUs (Intel Xeon).", "r²SCAN single point with band energies (12 atoms, 30 k-points, bands at 49 k-points): 11 s on 16 vCPUs (Intel Xeon).", "r²SCAN single point with band energies (12 atoms, 30 k-points, bands at 10 k-points): 14 s on 4 vCPUs (Intel Xeon).", "r²SCAN+SOC single point with band energies (12 atoms, 30 k-points, with a search for the band edges over many further k-points): 9 s on 16 vCPUs (AMD EPYC).", "Together these used 14 vCPU-minutes.", "Of these, the runs added for a study of the band edges with spin–orbit coupling (methods run: r²SCAN, r²SCAN+SOC) used 8.7 vCPU-minutes.", "A calculation may also rest on runs that weren't added for it."]}}